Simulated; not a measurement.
{"formula": "CaLa3Ir", "space_group": "C2", "property": "electric field gradients and quadrupole couplings", "method": {"name": "r²SCAN", "program": "dft", "known_error": "These runs use the DFT code's usual PAW data, as the ground state did."}, "notes": ["The gradients are for atoms at rest. Vzz is the tensor's principal value of largest size. A coupling is the size of eQVzz/h, for the isotope's tabulated quadrupole moment Q (Stone, IAEA, INDC(NDS)-0833, 2021). A site's number counts its element's sites in the structure's order.", "Spin–orbit coupling is left out, which can move the gradients at and beside Ir. In our tests it moved some heavy elements' by next to nothing, and Bi's in Bi₂Se₃ by over half.", "The gradients are those of the magnetic state, whose order, uneven filling of the orbitals or slight distortion can give a site a gradient or an asymmetry that the structure's symmetry forbids. Where it makes a site's atoms differ, the largest is given. An NQR line leaves out the hyperfine field of that order, which would split it."], "caution": "Some of these results are doubtful; see the notes after them.", "structure": {"cell": {"a": 8.635, "b": 12.761, "c": 7.663, "beta": 124.17}, "sites": [["Ca", "4c", 0.2282, 0, 0.3041], ["La", "4c", 0.0662, 0.2527, 0.7985], ["La", "4c", 0.0665, 0.7036, 0.2937], ["La", "4c", 0.2285, 0.9553, 0.8045], ["Ir", "2a", 0, 0.8422, 0], ["Ir", "2b", 0, 0.1059, 0.5]], "relaxed_in": "r²SCAN", "starting_structure": "a calculated one from the Alexandria database"}, "values": {"sites": {"Ca": {"Vzz_1e21_V_per_m2": -1.28, "asymmetry": 0.24, "isotope": "43Ca", "quadrupole_coupling_size_MHz": 1.26, "highest_NQR_line_MHz": 0.269}, "La1": {"Vzz_1e21_V_per_m2": -8.55, "asymmetry": 0.49, "isotope": "139La", "quadrupole_coupling_size_MHz": 42.6, "highest_NQR_line_MHz": 8.9}, "La2": {"Vzz_1e21_V_per_m2": 10.2, "asymmetry": 0.73, "isotope": "139La", "quadrupole_coupling_size_MHz": 50.9, "highest_NQR_line_MHz": 10.3}, "La3": {"Vzz_1e21_V_per_m2": -4.66, "asymmetry": 0.76, "isotope": "139La", "quadrupole_coupling_size_MHz": 23.2, "highest_NQR_line_MHz": 4.66}, "Ir1": {"Vzz_1e21_V_per_m2": -43.2, "asymmetry": 0.12, "Vzz_axis": "at 81° to its shortest bond (to La)", "isotope": "191Ir", "quadrupole_coupling_size_MHz": 853, "highest_NQR_line_MHz": 428}, "Ir2": {"Vzz_1e21_V_per_m2": -49.5, "asymmetry": 0.02, "Vzz_axis": "along a", "isotope": "191Ir", "quadrupole_coupling_size_MHz": 977, "highest_NQR_line_MHz": 488}}}, "ground_state": {"method": "r²SCAN", "program": "dft", "energy_above_hull_meV_per_atom": 29, "magnetic_order": "ferromagnetic"}, "notes_on_the_results": {"notes": ["By Löwdin's projections in the DFT code, Ir1's d orbitals hold 8.09 electrons, and dxy + dx²−y² − (dxz + dyz)/2 − dz² is −0.07, with z along the axis of Vzz; Ir2's d orbitals hold 8.02 electrons, and dxy + dx²−y² − (dxz + dyz)/2 − dz² is −0.10, with z along the axis of Vzz. These counts move charge from anions to cations, so they compare only between sites with like neighbours, and to about 0.03 electron. A positive imbalance makes Vzz more positive, but uneven p orbitals, which aren't counted, often outweigh it.", "The gradient at Ir1 and Ir2 is less sure than the known error says.", "At Ca, La1, La2 and La3, a coarser mesh of k-points may change the gradient by up to a quarter, or by 0.04 × 10²¹ V/m² where it is small.", "The remaining notes are on the crystal's structure and ground state.", "DFT often gives a metal weak moments that the real one lacks, so this one's may not be real."]}, "run_times": {"this_property": ["r²SCAN single point with electric field gradients (10 atoms, 1,215 k-points, spin-polarised): 15 min on 16 vCPUs (Intel Xeon).", "r²SCAN single point with electric field gradients on a coarser k-mesh as a check (10 atoms, 500 k-points, spin-polarised): 9.8 min on 16 vCPUs (Intel Xeon).", "r²SCAN single point (10 atoms, 256 k-points, spin-polarised): 2.6 min on 16 vCPUs (AMD EPYC).", "Together these used 7.3 vCPU-hours."]}}